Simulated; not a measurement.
{"formula": "Ti5Co4Ir", "space_group": "P4/mmm", "property": "altermagnetism and spin splitting", "method": {"name": "r²SCAN", "program": "dft", "known_error": "Its classing of a given order agreed with a second analysis for all 137 antiferromagnets in our tests, so it is as sure as the calculated order and structure."}, "notes": ["These values belong to the calculated collinear order, which may well not be the real one, and another order would have others.", "The values leave out spin–orbit coupling.", "The remaining notes are on the crystal's structure and ground state.", "r²SCAN puts the magnetic metals Cr, Fe and Co too low in energy beside many of their compounds, so one that has been made can seem unstable, most of all where that element is among its competing phases.", "r²SCAN can give a metal moments that are too large, or that the real one lacks, and can choose the wrong order."], "caution": "The crystal's structure or ground state is in some doubt; see the notes after the results.", "values": {"is_altermagnet": false, "largest_spin_moment_within_a_sphere_μB": 1.51}, "structure": {"cell": {"a": 2.997, "c": 15.217}, "sites": [["Ti", "1a", 0, 0, 0], ["Ti", "2g", 0, 0, 0.196], ["Ti", "2g", 0, 0, 0.3916], ["Co", "2h", 0.5, 0.5, 0.0973], ["Co", "2h", 0.5, 0.5, 0.2954], ["Ir", "1d", 0.5, 0.5, 0.5]], "relaxed_in": "r²SCAN", "starting_structure": "a calculated one from the Alexandria database"}, "ground_state": {"method": "r²SCAN", "program": "dft", "energy_above_hull_meV_per_atom": 14, "magnetic_order": "antiferromagnetic", "kind_of_order_is_decided_in_this_method": false}, "notes_on_the_results": {"notes": ["In the calculated order, spins are parallel out to 5.99 Å, and opposed in all of the Co2–Co2 pairs at 6.23 Å and in none of the Co1–Co1 pairs at 6.69 Å. An element's sites are numbered as they come in the structure. The real crystal's pattern can be another.", "It isn't an altermagnet, since a translation takes one spin's atoms to the other's, which makes the two spins' bands the same at every k-point. None of the orders that were searched is one.", "The remaining notes are on the crystal's structure and ground state.", "The magnetic order is undecided, since the lowest states are too close to rank with confidence."]}}